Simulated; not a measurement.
{"formula": "SrTe", "space_group": "Pm-3m", "property": "band gap under pressure", "method": {"name": "r²SCAN+rVV10, from cells of slightly less and more volume with the shape and atoms relaxed, at 0 K", "program": "dft", "known_error": "In our tests of r²SCAN on nine mostly stiff crystals without moments, the gap's dE/d ln V was on average 1.0 eV from the measured one and its dE/dP 7 meV per GPa, though a soft crystal's error per GPa can be many times that."}, "notes": ["The slopes leave out spin–orbit coupling, which can change them.", "The remaining notes are on the crystal's structure and ground state.", "A real form can lie above another if it is made at high pressure or temperature. DFT can also misrank two forms, as r²SCAN puts rutile above anatase, and hcp Co above bcc.", "Without spin–orbit coupling, a narrow gap in r²SCAN+rVV10 of a compound of Sb, Te, Hg or Tl can be too wide as well as too narrow."], "structure": {"cell": {"a": 4.052}, "sites": [["Sr", "1a", 0, 0, 0], ["Te", "1b", 0.5, 0.5, 0.5]], "relaxed_in": "r²SCAN+rVV10", "starting_structure": "a calculated one from the Materials Project"}, "values": {"gap_slope_with_pressure_meV_per_GPa": -41.5, "gap_slope_with_log_volume_eV": 1.66, "least_direct_gap_slope_with_log_volume_eV": 1.66, "hydrostatic_bulk_modulus_GPa": 40.1}, "measured": ["Measured on SrTe (Fm-3m): bulk modulus 40 GPa (powder, high-pressure X-ray diffraction).", "Measured on SrTe (Fm-3m): bulk modulus 39.5 GPa (powder).", "Measured on SrTe (Fm-3m): bulk modulus 40 GPa."], "ground_state": {"method": "r²SCAN+rVV10", "program": "dft", "energy_above_hull_meV_per_atom": 250, "band_gap_eV": 0.84, "band_gap_with_spin_orbit_eV": 0.82, "magnetic_order": "none"}, "notes_on_the_results": {"notes": ["With 2% less and more volume (steps of 0.02 in ln V), and the shape and atoms relaxed, the pressure changes by +0.84 and −0.77 GPa, which is a bulk modulus of 40.1 GPa.", "The r²SCAN+rVV10 gap changes by −34 meV when squeezed and by +32 meV when stretched, so dE/d ln V is 1.66 eV and dE/dP is −41.5 meV per GPa.", "The gap stays direct, so the least direct gap has nearly the same slope.", "The remaining notes are on the crystal's structure and ground state.", "The crystal lies 250 meV per atom above another structure of this formula, one from the Materials Project in space group Fm-3m."]}, "run_times": {"this_property": ["r²SCAN+rVV10 relaxation in a fixed cell, 3 runs (2 atoms, 9×9×9 k-mesh, 1 step): 6 to 7 s each on 4 vCPUs (AMD EPYC), summing to 20 s.", "r²SCAN+rVV10 single point with band energies, 3 runs (2 atoms, 128 k-points): from 5 s (bands at 37 k-points) to 5 s (bands at 20 k-points) on 4 vCPUs (AMD EPYC), summing to 15 s.", "Together these used 2.3 vCPU-minutes."]}}